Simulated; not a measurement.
{"title": "A matched pair for the selective deposition of Ru: Ru(tmm)(CO)₃, with BuCCH as the inhibitor, on TiN(100) and on SiO₂", "precursor": "Ru(tmm)(CO)₃ [tricarbonyl(trimethylenemethane)ruthenium]", "inhibitor": "BuCCH [1-hexyne]", "co-reactant": "H₂ [hydrogen]", "series": ["Selective deposition: each precursor, after BuCCH [1-hexyne], on two surfaces. The first is bare TiN(100), and the second is amorphous SiO₂ with 4.1 OH per nm²", "Selective deposition: Ru(tmm)(CO)₃ [tricarbonyl(trimethylenemethane)ruthenium], after each inhibitor, on two surfaces. The first is bare TiN(100), and the second is amorphous SiO₂ with 4.1 OH per nm²"], "method": "Plane-wave PAW DFT, on periodic slabs. Learned potentials quenched any glass and proposed the poses and paths, and r²SCAN+rVV10 refined the lowest, so it gives the structures, bond lengths and charges. The other functionals' energies are single points on those structures, with hybrids only where the slab has a gap. A lower pose or path may exist, and only a few sorts of first reaction were searched. On a layer those were up to three sorts at what is left of the surface, and one attack on the inhibitor.", "known_errors": "Such calculations failed our test of whether they predict a measured selectivity. A kinetic rule, which we fixed beforehand, turned their energies into a call of growth on one surface, on the other, or with no selectivity. It was right for 22 of 50 published cases (44%), where always saying “no selectivity” is right for 25. Of the 25 selective cases it got 6 and had 3 backwards, and it called 9 of the other 25 selective. Where all the functionals agreed it was right for 19 of 38. On 24 further cases it got 11, as does that same guess. This tests the slabs, the energies and that rule together, and says nothing of any one energy's accuracy. The simpler comparisons of rates that are given here weren't tested themselves, and neither they nor the methods' agreement should be read as a forecast of whether or where a film grows. Each surface is one small, ideal patch, which is taken to stay as it is. A rate is that of the most reactive site that was found, however scarce, so a face with few such sites can seem as reactive as one with many. Steps, grain boundaries, dirt, later reactions, the precursor's decomposition in the gas and the growth of nuclei are left out, so a ratio of first steps' rates isn't a film's selectivity. This method's transition states missed our check against measurements: r²SCAN+rVV10 put 18 of 19, mostly of small molecules on silicon and metals, lower against the gas than experiments do, and was off by 0.38 eV on average (76% of their mean size, or 3.7 decades in a rate at 250 °C), and rev-vdW-DF2 by 0.30 eV (59%). A second check judged r²SCAN+rVV10's mean errors by pass marks that we fixed beforehand. Its measurements are mostly of small molecules, and its desorptions mostly of weakly bound ones, near 200 K. The 55 free-energy barriers to desorption from metals were 22% off, mostly too high, which passes, but is no better than guessing one value for all (rev-vdW-DF2 was 30% off, mostly too low, and misses). Without Au and Ag r²SCAN+rVV10's error is 32%, which would miss. The 31 on bare oxides and graphite were 18% off, which passes (rev-vdW-DF2 was 29% off, and misses). The 20 prefactors of desorption were 1.5 decades off, mostly too high, which only just passes, but is no better than guessing one value for all. The 16 free-energy barriers to a first reaction on metals were 26% off, mostly too low, which misses (rev-vdW-DF2 was 26% off, mostly too low, and misses). The 14 free-energy barriers to a layer's decomposition on metals were 51% off, mostly too high, which misses, and is no better than guessing one value for all (rev-vdW-DF2 was 50% off, and misses). The worst was four times too high, in a perfect layer that left its fragments no free site, and 3 more layers gave no value. The 10 chances that a precursor reacts at a collision were 4.2 decades off, too high in 8, which misses, and is no better than guessing one value for all (rev-vdW-DF2 was 4.0 decades off, too high in 8, and misses). About half of those references are our estimates from the dose that saturates a face, whereas the calculation is for its best site. The 12 chances that H₂ or CH₄ reacts at a collision with a metal were 1.6 decades off, too high in 12, which passes (rev-vdW-DF2 was 1.0 decades off, too high in 10, and passes). The 43 full layers' densities were 27% off, which misses. On metals the outcome was right for 42 of 43 molecules that react on heating, and 18 of 27 that leave whole, which misses. Another 5 of its slowest cases hadn't ended. No rate was checked for a precursor of Mo, Ru or Hf, on a native oxide, or for any precursor on a layer. The SiO₂ slab isn't in its lowest form. The values here count from the slab as it was prepared, unless they say otherwise.", "definitions": "Energies are electronic ones, in eV, with no zero-point term. A binding energy, a top and a reaction energy count from the surface and the molecule apart, and are negative where they lie lower. A reaction's top is its highest saddle, or what stands in for one, and its products may lie higher still. Its barrier is that top above the whole molecule's bound state, as it's given. No barrier was searched between that state and the gas or a path's start, so the desorption barrier is taken as the binding's size. A reaction's values are those of the site where its path was followed, and its product may lie lower at another. A table of the fastest reaction's rates takes each method's own fastest at each temperature. But on a layer each reaction's way in from the gas was followed too, and gives the top where it's the harder step. A layer's loss counts from the intact layer, with any co-reactant apart. It's that of one of the better-held molecules, so a weaker one may go sooner, and the last ones later. A method that has no value for it is given r²SCAN+rVV10's in the fates. Those and the uptakes are a freshly dosed layer's, before any co-reactant. A star marks what is bound to the surface, and ·H a molecule or ligand that has taken up a hydrogen.", "rates": {"about": "Rates are by transition-state theory, from each named method's energies on r²SCAN+rVV10's structures, with a value for each temperature. The spread is the range of the methods' logarithms. rev-vdW-DF2 and optB88-vdW are close kin, so their agreement shows little. Gases are ideal, with their translation, rigid rotation, symmetry number and spin. Calculated vibrations are r²SCAN+rVV10's harmonic ones, of the whole molecule and of the surface's light atoms that it engages. A small imaginary one counts as real, and any under 50 cm⁻¹ is raised to that. Estimated vibrations come from a rule of ours, which turns a gas's rigid motions into soft vibrations and is fitted to calculated ones, so their prefactors are only typical ones. On 919 calculated states, most of them outside that fit, it misses the free energy's thermal part by 12% on average (about 13-fold in a rate at 280 °C), and by far more with bulky ligands, so it's shifted to match a like calculated state where there is one. For a bulky precursor that is bonded or reacting on an insulator's layer, that shift instead comes from fits of ours to how tightly its structure is held, made on about 4,000 calculated states. With each face left out in turn, they miss those states' thermal part by 5% on average (about threefold in a rate at 250 °C). They're less sure in the most crowded states, and at a top that is no saddle. On a conductor's layer the same fits are used, and are less sure, since they were made on insulators. They're corrected there by half of their mean miss on the clean face, for that precursor or else for others. Every site is taken to cover 0.2 nm², to match the calculated one, to ignore its neighbours and to trap each molecule that strikes it while it's empty. Desorption follows from that by detailed balance. “At once” marks a constant over kT/h, about 10¹³ s⁻¹, where this theory fails and no spread is given. A reaction's rate is how fast an unreacted site is converted for good, if that were its only reaction. A product can fall back until its by-product leaves, or until a further step uses it up, which is assumed to take a second. Only the time that a site spends unreacted is counted, so a rate can exceed that step's. A layer's group that leaves as a molecule counts as lost only once it's in the gas. An H atom that splits off an arriving molecule on a metal is assumed not to return. The rate includes the wait for a molecule, so it can't exceed the collisions, and methods that all reach that limit may still differ on the barrier. Tunnelling, other conformers and a weakly bound molecule's free gliding are left out, so the spread isn't the whole error. These are single steps on an ideal face, and not rates of growth.", "celsius": [150, 250, 350], "pressures_Pa": {"precursor": 10, "inhibitor": 100, "co-reactant": 100}}, "surfaces": {"TiN(100)": {"is": "bare TiN(100)", "work_function_eV": {"r²SCAN+rVV10": 2.79}}, "SiO₂": {"is": "amorphous SiO₂ with 4.1 OH per nm²", "note": "This is one patch of 1.5 nm² of one glass, whose sites differ from each other and from other patches'. It has strained small rings, and hollows about 5 Å deep.", "its_form_here": "These are the values of another form of the surface, 0.02 eV below the prepared one in r²SCAN+rVV10, to which it relaxed once a molecule was taken off.", "slab's_band_edges_from_the_vacuum_eV": {"r²SCAN+rVV10": {"highest_filled": -7.92, "lowest_empty": -1.73}, "HSE06-D3(BJ)": {"highest_filled": -8.86, "lowest_empty": -1.55}}}}, "precursor_on_the_clean_surfaces": {"TiN(100)": {"cell": "1.16 nm², 104 atoms before the gas, 3×3 k-points and 540 eV", "whole_molecule": {"held_by": "2 bonds between its C and the face's Ti and 3 bonds between its O and the face's Ti", "shortest_distances_Å": {"its C to the face's Ti": 2.13, "its O to the face's Ti": 2.13}, "its_most_stretched_bond": "C–O, by 8%", "bader_charge_of_the_bound_molecule_e": -1.15, "binding_energy_eV": {"r²SCAN+rVV10": -1.53, "rev-vdW-DF2": -1.04, "optB88-vdW": -1.26, "spread": "0.49 eV (32%)"}, "vibrations": "calculated", "desorption": {"log10_prefactor_per_second_at_250_C": 19.3, "log10_rate_constant_per_second": {"r²SCAN+rVV10": [1.7, 5.1, 7.4], "rev-vdW-DF2": [7.6, 9.9, 11.4], "optB88-vdW": [5.0, 7.8, 9.6], "spread": [5.9, 4.8, 4.0]}}}, "fastest_reaction_by_r²SCAN+rVV10_at_250_C": {"equation": "Ru(tmm)(CO)₃ → Ru(tmm)(CO)₂* + CO*", "doubts": ["Some of these results are doubtful; see the notes after them."], "sort": "scission of its Ru–CO bond", "lengths_at_its_top_Å": {"Ru–C, parting": 2.74}, "bader_charge_of_the_gas's_atoms_at_its_end_e": -1.15, "reaction_energy_eV": {"r²SCAN+rVV10": -1.75, "rev-vdW-DF2": -1.32, "optB88-vdW": -1.57, "spread": "0.43 eV (25%)"}, "vibrations": "calculated", "log10_prefactor_per_second_at_250_C": 13.1, "notes_on_the_results": {"doubts": ["By r²SCAN+rVV10 at 250 °C its product mostly falls back, so its rate rests on the assumed further step, and would be higher if that is quicker, as when its parts move apart on the metal or one of them desorbs.", "Its reaction energy is that of a lower form of the product, to which no way was calculated."]}}, "other_reactions": [{"equation": "Ru(tmm)(CO)₃ → RuC₇H₆O₃*, with new covalent bonds", "r²SCAN+rVV10": {"reaction_energy_eV": -1.32}, "notes_on_the_results": {"doubts": ["At 250 °C its product mostly falls back."]}}, {"equation": "Ru(tmm)(CO)₃ → C₇H₅O₃Ru* + H*, by C–H scission, with the H going to the face's N", "r²SCAN+rVV10": {"reaction_energy_eV": 0.11}, "notes_on_the_results": {"doubts": ["At 250 °C its product mostly falls back."]}}]}, "SiO₂": {"whole_molecule": {"held_by": "1 hydrogen bond between its O and the face's H", "shortest_distances_Å": {"its O to the face's H": 2.04}, "bader_charge_of_the_bound_molecule_e": 0.04, "binding_energy_eV": {"r²SCAN+rVV10": -0.86, "rev-vdW-DF2": -0.73, "optB88-vdW": -1.06, "HSE06-D3(BJ)": -0.93, "ωB97M-V": -0.89, "spread": "0.33 eV (38%)"}, "vibrations": "calculated", "desorption": {"log10_prefactor_per_second_at_250_C": 17.6, "log10_rate_constant_per_second": {"r²SCAN+rVV10": [8.8, 10.5, 11.6], "rev-vdW-DF2": [10.3, 11.7, 12.7], "optB88-vdW": [6.3, 8.5, 9.9], "HSE06-D3(BJ)": [7.9, 9.8, 11.0], "ωB97M-V": [8.4, 10.2, 11.4], "spread": [4.0, 3.2, 2.8]}}}, "fastest_reaction_by_r²SCAN+rVV10_at_250_C": {"equation": "O–H* + Ru(tmm)(CO)₃ → O–Ru(CO)₃(tmm·H)*", "doubts": ["Some of these results are doubtful; see the notes after them."], "sort": "addition of the face's O–H to its tmm ligand and its Ru", "lengths_at_its_top_Å": {"O–H, parting": 1.51, "H–C, forming": 1.3, "Ru–O, forming": 3.41}, "bader_charge_of_the_gas's_atoms_at_its_end_e": 0.73, "reaction_energy_eV": {"r²SCAN+rVV10": -1.23, "rev-vdW-DF2": -1.05, "optB88-vdW": -1.39, "HSE06-D3(BJ)": -1.19, "ωB97M-V": -1.33, "spread": "0.34 eV (28%)"}, "vibrations": "calculated", "log10_prefactor_per_second_at_250_C": 12.0, "notes_on_the_results": {"doubts": ["By r²SCAN+rVV10 at 250 °C its product mostly falls back, so its rate rests on the assumed further step, and would be higher if that is quicker.", "Its reaction energy is that of a lower form of the product, to which no way was calculated."]}}, "other_reactions": [{"equation": "Ru(tmm)(CO)₃ → Ru(tmm)(CO)₂* + CO", "doubts": ["Some of these results are doubtful; see the notes after them."], "r²SCAN+rVV10": {"reaction_energy_with_the_by_product_in_the_gas_eV": 0.93}, "notes_on_the_results": {"doubts": ["Its saddle is very loose, or another motion's."]}}]}}, "inhibitor_on_the_clean_surfaces": {"TiN(100)": {"cell": "1.16 nm², 104 atoms before the gas, 3×3 k-points and 510 eV", "whole_molecule": {"held_by": "2 bonds between its C and the face's Ti", "shortest_distances_Å": {"its C to the face's Ti": 2.14}, "its_most_stretched_bond": "C–C, by 12%", "bader_charge_of_the_bound_molecule_e": -1.0, "binding_energy_eV": {"r²SCAN+rVV10": -1.17, "rev-vdW-DF2": -0.79, "optB88-vdW": -1.0, "spread": "0.38 eV (32%)"}, "vibrations": "calculated", "desorption": {"log10_prefactor_per_second_at_250_C": 19.0, "log10_rate_constant_per_second": {"r²SCAN+rVV10": [5.3, 7.9, 9.7], "rev-vdW-DF2": [9.9, 11.7, 12.8], "optB88-vdW": [7.4, 9.6, 11.1], "spread": [4.6, 3.8, 3.1]}}}, "fastest_reaction_by_r²SCAN+rVV10_at_250_C": {"equation": "BuCCH → C₆H₉* + H*, by C–H scission, on the face's metal atoms", "doubts": ["Some of these results are doubtful; see the notes after them."], "sort": "scission of its C–H bond on the face's metal atoms", "lengths_at_its_top_Å": {"C–H, parting": 1.66}, "bader_charge_of_the_gas's_atoms_at_its_end_e": -1.18, "vibrations": "calculated", "log10_prefactor_per_second_at_250_C": 14.1, "notes_on_the_results": {"doubts": ["By r²SCAN+rVV10 at 250 °C its H could return within a second, so its rate holds only if that H is carried off.", "Its reaction energy is that of a lower form of the product, to which no way was calculated."]}}, "other_reactions": [{"equation": "BuCCH → C₆H₁₀*, with new covalent bonds", "notes_on_the_results": {"doubts": ["At 250 °C its product mostly falls back."]}}, {"equation": "BuCCH → C₆H₉* + H*, by C–H scission, with the H going to the face's N", "notes_on_the_results": {"doubts": ["At 250 °C its product mostly falls back."]}}]}, "SiO₂": {"whole_molecule": {"held_by": "no bond or hydrogen bond, going by distances", "shortest_distances_Å": {"its C to the face's H": 2.22}, "bader_charge_of_the_bound_molecule_e": 0.07, "binding_energy_eV": {"r²SCAN+rVV10": -0.96, "rev-vdW-DF2": -0.89, "optB88-vdW": -1.14, "HSE06-D3(BJ)": -1.02, "ωB97M-V": -0.97, "spread": "0.25 eV (26%)"}, "vibrations": "calculated", "desorption": {"log10_prefactor_per_second_at_250_C": 17.2, "log10_rate_constant_per_second": {"r²SCAN+rVV10": [7.2, 9.1, 10.4], "rev-vdW-DF2": [8.0, 9.8, 11.0], "optB88-vdW": [5.0, 7.3, 8.9], "HSE06-D3(BJ)": [6.4, 8.5, 9.9], "ωB97M-V": [7.0, 9.0, 10.3], "spread": [3.0, 2.5, 2.1]}}}, "fastest_reaction_by_r²SCAN+rVV10_at_250_C": {"equation": "O–H* + BuCCH → O–(BuCCH·H)*", "doubts": ["Some of these results are doubtful; see the notes after them."], "sort": "addition of the face's O–H across its C≡C bond", "lengths_at_its_top_Å": {"O–H, parting": 1.58, "H–C, forming": 1.16, "C–O, forming": 2.35}, "bader_charge_of_the_gas's_atoms_at_its_end_e": 0.61, "vibrations": "calculated", "log10_prefactor_per_second_at_250_C": 11.5, "notes_on_the_results": {"doubts": ["Its reaction energy is that of a lower form of the product, to which no way was calculated."]}}, "other_reactions": [{"equation": "BuCCH → C₆H₉* + H*, by C–H scission, opening one of the face's Si–O bonds", "doubts": ["Some of these results are doubtful; see the notes after them."], "notes_on_the_results": {"doubts": ["A stretch of its way has no located saddle, and a higher one may lie there.", "Its reaction energy is that of a lower form of the product, to which no way was calculated."]}}, {"equation": "BuCCH → C₆H₁₀(HO)*, with what it took from the face in brackets", "doubts": ["Some of these results are doubtful; see the notes after them."], "notes_on_the_results": {"doubts": ["Its reaction energy is that of a lower form of the product, to which no way was calculated."]}}]}}, "inhibitor_layers": {"TiN(100)": {"form": "a layer of C₆H₉ from BuCCH, held by C–Ti bonds (BuCCH → C₆H₉* + ½ H₂)", "doubts": ["Some of these results are doubtful; see the notes after them."], "molecules_in_the_cell": 10, "molecules_per_nm2": 5.6, "height_Å": 8.6, "bonds_to_the_face": {"C–Ti": {"for_each_molecule": 1.0, "mean_Å": 2.06}}, "share_of_the_face_hidden_from_above": 1.0, "widest_opening_from_above_Å": 0.0, "widest_opening_with_one_missing_Å": 0.3, "energy_of_adding_the_first_eV": {"r²SCAN+rVV10": -0.82, "rev-vdW-DF2": -0.55, "optB88-vdW": -0.74, "spread": "0.27 eV (33%)"}, "loss_by_H₂": {"equation": "C₆H₉* + H₂ → BuCCH + H*", "note": "In r²SCAN+rVV10 its top is crossed far faster than this, and the rate is set by the escape of what leaves.", "reaction_energy_with_the_by_product_adsorbed_eV": {"r²SCAN+rVV10": 0.14, "rev-vdW-DF2": 0.19, "optB88-vdW": 0.2, "spread": "0.06 eV (43%)"}, "reaction_energy_with_the_by_product_in_the_gas_eV": {"r²SCAN+rVV10": 1.56, "rev-vdW-DF2": 1.41, "optB88-vdW": 1.79, "spread": "0.38 eV (24%)"}, "the_same_with_the_product_settled_to_a_lower_form_which_the_rates_do_not_use_eV": {"r²SCAN+rVV10": 1.07, "rev-vdW-DF2": 0.91, "optB88-vdW": 1.22, "spread": "0.31 eV (29%)"}, "vibrations": "calculated"}, "notes_on_the_results": {"doubts": ["At 200 °C, with the inhibitor at 100 Pa and what it gives off at 0.1 Pa, this layer's free energy is about 0.5 eV a cell above that of a layer of 6 molecules, by r²SCAN+rVV10 and a lone molecule's thermal terms. So it would fill only with more of the inhibitor, or less of that gas.", "The program warned of the cell with 7 molecules (density in vacuum).", "The program warned of the cell with 8 molecules (density in vacuum).", "The program warned of the cell with 9 molecules (density in vacuum).", "The program warned of the cell with 10 molecules (density in vacuum).", "The program warned of the cell with 11 molecules (density in vacuum).", "The program warned of the layer with a hole (density in vacuum)."]}}, "SiO₂": {"form": "a layer of C₆H₁₁ from BuCCH, held by C–O bonds, in place of some of the face's H (BuCCH + H* → C₆H₁₁*)", "molecules_in_the_cell": 5, "molecules_per_nm2": 3.4, "height_Å": 4.6, "bonds_to_the_face": {"C–O": {"for_each_molecule": 1.0, "mean_Å": 1.38}}, "share_of_the_face_hidden_from_above": 0.9, "widest_opening_from_above_Å": 2.2, "widest_opening_with_one_missing_Å": 3.0, "face's_protons_left_in_the_cell": {"O–H": 1}, "energy_of_adding_the_first_eV": {"r²SCAN+rVV10": -1.94, "rev-vdW-DF2": -1.84, "optB88-vdW": -2.04, "HSE06-D3(BJ)": -2.02, "ωB97M-V": -1.85, "spread": "0.20 eV (10%)"}, "notes_on_the_results": {"doubts": ["By r²SCAN+rVV10 this form wouldn't be taken up in 100 s at 100 Pa and then stay for a second, between 100 and 300 °C, so the layer may not form."]}}}, "precursor_on_a_full_layer": {"TiN(100)": {"cell": "1.78 nm², with 310 atoms in the slab and its layer, 2×2 k-points and a cutoff of 540 eV", "not_searched": ["No attack on the inhibitor was searched, since none of the usual sorts suits it and this precursor.", "The clean face's reaction Ru(tmm)(CO)₃ → C₇H₅O₃Ru* + H*, by C–H scission, with the H going to the face's N wasn't searched here.", "The clean face's reaction Ru(tmm)(CO)₃ → RuC₇H₆O₃*, with new covalent bonds wasn't searched here."], "whole_molecule": {"held_by": "no bond or hydrogen bond, going by distances", "shortest_distances_Å": {"its O to an inhibitor's H": 2.57}, "height_of_its_Ru_above_the_undisturbed_layer's_highest_heavy_atom_Å": 3.3, "bader_charge_of_the_bound_molecule_e": -0.01, "binding_energy_eV": {"r²SCAN+rVV10": -0.4, "rev-vdW-DF2": -0.35, "optB88-vdW": -0.52, "spread": "0.17 eV (43%)"}, "vibrations": "estimated", "desorption": {"log10_rate_constant_per_second": {"r²SCAN+rVV10": ["at once", "at once", "at once"], "rev-vdW-DF2": ["at once", "at once", "at once"], "optB88-vdW": [12.7, "at once", "at once"]}}}, "fastest_reaction_by_r²SCAN+rVV10_at_250_C": {"equation": "Ru(tmm)(CO)₃ → Ru(tmm)(CO)₂* + CO*", "doubts": ["Its way in between the inhibitors wasn't followed all the way from the gas, and may have a higher point.", "Some of these results are doubtful; see the notes after them."], "sort": "scission of its Ru–CO bond", "lengths_at_its_top_Å": {"Ru–C, parting": 2.8}, "reaction_energy_eV": {"r²SCAN+rVV10": 1.17, "rev-vdW-DF2": 1.67, "optB88-vdW": 1.36, "spread": "0.50 eV (43%)"}, "vibrations": "estimated", "log10_prefactor_per_second_at_250_C": 10.4, "notes_on_the_results": {"doubts": ["By r²SCAN+rVV10 at 250 °C its product mostly falls back, so its rate rests on the assumed further step, and would be higher if that is quicker.", "Its saddle wasn't followed down to the reactants and the products.", "The search moved inhibitors by up to 1.6 Å across the face, and the energies include that. No barrier to those moves was calculated, so the layer may block more than this shows."]}}}, "SiO₂": "It wasn't calculated, since this layer isn't shown to stay at any of these temperatures, by any of the methods."}, "precursor_on_a_layer_with_one_molecule_missing": {"TiN(100)": {"cell": "1.78 nm², with 295 atoms in the slab and its layer, 2×2 k-points and a cutoff of 540 eV", "not_searched": ["No attack on the inhibitor was searched, since none of the usual sorts suits it and this precursor.", "The clean face's reaction Ru(tmm)(CO)₃ → C₇H₅O₃Ru* + H*, by C–H scission, with the H going to the face's N wasn't searched here.", "The clean face's reaction Ru(tmm)(CO)₃ → RuC₇H₆O₃*, with new covalent bonds wasn't searched here."], "whole_molecule": {"held_by": "no bond or hydrogen bond, going by distances", "shortest_distances_Å": {"its H to an inhibitor's H": 2.3}, "height_of_its_Ru_above_the_undisturbed_layer's_highest_heavy_atom_Å": 1.8, "bader_charge_of_the_bound_molecule_e": -0.02, "binding_energy_eV": {"r²SCAN+rVV10": -0.55, "rev-vdW-DF2": -0.47, "optB88-vdW": -0.73, "spread": "0.26 eV (47%)"}, "vibrations": "estimated", "desorption": {"log10_rate_constant_per_second": {"r²SCAN+rVV10": [12.3, "at once", "at once"], "rev-vdW-DF2": ["at once", "at once", "at once"], "optB88-vdW": [10.2, 11.6, 12.5]}}}}, "SiO₂": "It wasn't calculated, since this layer isn't shown to stay at any of these temperatures, by any of the methods."}, "comparison": {"about": "These are calculated steps on ideal slabs, and no forecast of whether or where a film grows, even where the methods agree. A rule that we built on such steps called 22 of 50 published cases of selective deposition rightly (44%), where always saying “no selectivity” gets 25. What follows comes from the same states as the rates above. The precursor's uptake is how often an empty site gains it for at least a second. Where the bound molecule stays that long, every collision is assumed to count, less any that a calculated saddle before that state turns back. Otherwise it's the collisions times the chance of its likeliest reaction that leaves its central atom there. It has a range where a product can fall back or carry that atom off, or where the whole molecule, if it ignored its neighbours, would fill most sites but leaves within a second, as the further step that uses that state up takes a second or no time. Where r²SCAN+rVV10 has a by-product leave within that second, its calculated exit is the further step, and gives no range. By our own criterion the inhibitor stays where a lone molecule takes the layer's form within 100 s at 100 Pa, and then can't return to the gas within a second. A form that loses an H to a metal, or an acidic one to a bare metallic nitride's N or a metal's adsorbed O (whose hop to the metal is assumed), stays instead unless it's over 0.2 eV uphill in free energy, with that H adsorbed or gone as H₂ at 0.1 Pa, and always where we lack the H's energy. The layer is then taken to be complete, unless heat removes one of its molecules, or takes one over the top of a scission on a metal (other than a β hydrogen's), within a second, which may only thin it, and the precursor then has no rate. Nor has it where a form that wouldn't last crosses such a top, or loses one of two fragments other than H, sooner than it returns to the gas. Otherwise, where no form stays the surface is taken to be clean, though a few molecules may still break there, and where only another form does, whose layer wasn't calculated, the precursor has no rate. A layer is full by our own cut-off on what a further molecule gains, and a missing molecule's site is as it was before the inhibitor came. Further bonds, cross-links and reactions of a molecule's leftover ligands are left out, and only a few sorts of loss were searched. A form that has given off a by-product is assumed not to return, though on a hydroxylated oxide it might, by taking a neighbouring OH's proton.", "the_inhibitor's_fate": {"TiN(100)": {"note": "These leave out its decomposition, which has no calculated rate.", "r²SCAN+rVV10": ["stays but may not fill its layer", "stays but may not fill its layer", "stays but may not fill its layer"], "rev-vdW-DF2": ["reacts too slowly to stay", "stays but may not fill its layer", "stays only if its by-product can't return"], "optB88-vdW": ["stays unless it decomposes", "stays unless it decomposes", "stays but may not fill its layer"]}, "SiO₂": {"r²SCAN+rVV10": ["reacts too slowly to stay", "reacts too slowly to stay", "reacts too slowly to stay"], "rev-vdW-DF2": ["reacts too slowly to stay", "reacts too slowly to stay", "reacts too slowly to stay"], "optB88-vdW": ["reacts too slowly to stay", "reacts too slowly to stay", "reacts too slowly to stay"], "HSE06-D3(BJ)": ["reacts too slowly to stay", "reacts too slowly to stay", "reacts too slowly to stay"], "ωB97M-V": ["reacts too slowly to stay", "reacts too slowly to stay", "reacts too slowly to stay"]}}, "log10_of_the_precursor's_uptake_on_TiN(100)_over_that_on_SiO₂": {"without the inhibitor": {"r²SCAN+rVV10": [7.6, "6.8 to 8.0", "3.2 to 9.5"], "rev-vdW-DF2": ["5.3 to 7.1", "2.6 to 7.3", "0.3 to 8.0"], "optB88-vdW": [4.2, "1.8 to 5.7", "-0.4 to 6.8"], "spread": [3.4, 5.0, 3.6]}}, "at_250_C": {"the inhibitor": "By r²SCAN+rVV10, on TiN(100) the inhibitor stays but may not fill its layer, and on SiO₂ it reacts too slowly to stay. On TiN(100) the layer's form lasts only if the H that it loses is carried off. On TiN(100) the full layer's free energy is about 0.7 eV a cell above that of 6 of its 10 molecules, with its by-product at 0.1 Pa, so it may not fill. On TiN(100) no rate is given for the layer's loss by heat.", "without the inhibitor": "By r²SCAN+rVV10, on TiN(100) the precursor is taken up by reacting (Ru(tmm)(CO)₃ → Ru(tmm)(CO)₂* + CO*), at about 10^3 s⁻¹, or at about 10^4 s⁻¹ if the product of another path (Ru(tmm)(CO)₃ → RuC₇H₆O₃*, with new covalent bonds), which can fall back, is used up at once. On SiO₂ the precursor is taken up by reacting (O–H* + Ru(tmm)(CO)₃ → O–Ru(CO)₃(tmm·H)*), at about 10^-4 s⁻¹. Its calculated uptake is at least tenfold faster on TiN(100) by all 3 methods."}}, "run_times": {"about": "Measured hours of all the calculations that this pair draws on, most of which other records share. A card is a GPU.", "programs": ["dft", "dft", "PET-MAD-S 1.6.0", "simple-dftd3 1.7"], "r²SCAN+rVV10": {"core_hours": 1992.83}, "rev-vdW-DF2": {"core_hours": 187.06}, "optB88-vdW": {"core_hours": 279.95}, "HSE06-D3(BJ)": {"core_hours": 15.95, "card_hours": 0.08}, "ωB97M-V": {"core_hours": 46.57, "card_hours": 0.18}, "searches, and other runs": {"core_hours": 829.72, "card_hours": 0.34}}}